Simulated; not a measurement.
{"film": "amorphous In–Zn oxide (In:Zn = 1:2)", "defect": "one added H", "series": "Added H atoms in amorphous In–Zn oxide (In:Zn = 1:2), from site to site", "method": "Plane-wave PAW DFT in our DFT code, at the one k-point (¼, ¼, ¼) and at the film's own fixed lattice. r²SCAN found the structures, with the middle of a smooth cutoff at 330 eV in the searches and then at 540 eV. HSE06, DD-PBE0 and HISS are single points at those structures, at 510 eV. DD-PBE0 has 1/ε∞ = 0.249 of exact exchange, by the film's calculated ε∞, and HISS is a double range-separated hybrid. An even number of electrons was relaxed without spin, and then tested for a lower magnetic state in r²SCAN, but in the hybrids only at saddles with a narrow gap. \"HSE06, relaxed\" is no single point, but has each structure converged again in HSE06. At each charge DFT relaxed starting structures about the site, and for a full shell that stayed there a learned potential proposed more. The lowest form at the site was taken, which needn't be the lowest in the cell. Where hops were searched, it then settled, step by step, into any lower minimum that it reaches with its electrons kept, either over less than 0.2 eV or, if that minimum is no hop away, by a way no higher than its lowest hop. Values are for the settled form unless they say otherwise. H was searched throughout one sphere, of radius 3.5 Å about an O, so its forms lie at different places. At +1 it's a hydroxyl. At −1 it was searched as H⁻ on metal, and separately as a hydroxyl beside two electrons that metals trap within 4.2 Å of the H, and a level takes the lower of those in each method unless it says otherwise. That second search mostly began by drawing two metals together as the O between them made way. It had no learned potential, hops or settling, so how fast its form arises is unknown, and charge 0 wasn't started from it. A formation energy has the Fermi level at the conduction edge, counts O from ½O₂ and H from ½H₂ at rest, and has Kumagai and Oba's correction for a charge's images. A level (q/q′) is the Fermi level at which those charges tie. Levels are counted from the same method's conduction edge in the perfect cell, with its atoms at rest, so a negative one is in the gap and a positive one in the band. That edge is at Γ, from a 2×2×2 mesh. Electrons that spread over more than a quarter of the atoms are the band's, and give no value. Atoms' shares and charges, lengths and harmonic wavenumbers are r²SCAN's. A free energy adds the ideal gas and three modes for each atom that comes or goes, and no other change in the film's vibrations or edges. To see whether the glass itself had relaxed, each full shell's form was undone, with any missing O put back in the best of up to 25 holes. A form one hop away wasn't, and may include such a gain. It's the end of one of the lowest few hops, and others may end lower. In, Ga and Zn count as bonded to O within 2.65, 2.35 and 2.5 Å, and to H within 2.45, 2.2 and 2.25. A bond to O is broken or made if it passes that by 0.15 Å on both sides. Coordinates are in Å from the O, the vacant site, the H or the middle of two H.", "film's_making": "The film is modelled by 7 cubic, periodic and stoichiometric cells of 156 atoms, with no surface and no hydrogen of their own. A learned potential cooled each from a melt, at 10 K/ps from 1,900 to 700 K, at no pressure. 1 more of this film's cells was dropped for beginning to crystallise. r²SCAN relaxed the cells to zero pressure, though a cube keeps a shear stress of about 1 GPa, and aged them: it put a vacancy (neutral, and +2) or a proton at each O, or a hydride beside each metal atom, relaxed, undid that and relaxed again, and kept any form that was over 0.04 eV lower with no O–O or metal–metal bond. A wider search can still find lower ones. A sputtered or ALD film isn't made so, and its structure may differ.", "known_errors": "At 34 sites r²SCAN's search was repeated with twice the effort and another seed. Of their 60 forms, 49 kept their energy within 0.05 eV. Seven came out lower, by up to 0.4 eV (about 30% of r²SCAN's gap), and four higher, by up to 0.75. Forms in five compositions were relaxed again in cells eight times as large, in r²SCAN at the lower cutoff and with no new search. Some bare vacancies then gave their electrons to the band, and fell by 0.4 to 1.5 eV (30% of r²SCAN's gap or more), so the small cell can hold forms that a film wouldn't. They were all three neutral ones whose filled level lay within 0.3 eV of the conduction edge, three of 13 from there to 0.7, and seven of nine at +1 within 0.6, but none of 13 deeper forms. With electrons kept at the defect, 39 levels moved by 0.05 eV (root mean square; 4% of that gap), and 81 formation energies by 0.06, but 20 others, in which more than five atoms move over 0.5 Å, by 0.18 (15%). At the same structures, 16 r²SCAN levels differed in VASP by 0.04 eV, and 40 formation energies by 0.07 (root mean squares; 3 and 5% of the gap). From each method's conduction edge, 29 levels lay on average 0.57 eV higher in r²SCAN than in the RPA with G₀W₀'s edge, and 0.40 higher in HSE06 (19 and 14% of G₀W₀'s gap). DD-PBE0's and HISS's differed from the RPA's by 2 and 5% of it (root mean squares), though their gaps are 17% wider. Those tests were made before the hydroxyl was searched at −1. With about twice the starts its energy stayed within 0.05 eV at 17 of 24 sites, fell at six, by up to 0.3 eV (about 25% of r²SCAN's gap), and rose at one, by 0.4. A site then also starts from the whole cell's other minima, which lowered about one in eight, by a median of 0.3 eV and up to 1.2. Others may be missed by as much. In cells eight times as large, 20 forms with two electrons trapped beside one H were relaxed again too. Five of the nine whose filled level lay over r²SCAN's conduction edge or within 0.3 eV of it gave them to the band, but none of 11 deeper ones. With their electrons kept, their levels moved by 0.05 eV (root mean square; 3% of r²SCAN's gap). With the hydroxyl, 13 r²SCAN levels differed in VASP by 0.02 eV (2% of the gap), and 11 lay on average 0.57 eV over the RPA's, HSE06's 0.36 over, DD-PBE0's 0.04 under and HISS's 0.06 over (19, 12, 1 and 2% of G₀W₀'s gap). The correction for images puts its whole charge at the H, which by a model of two point charges lowers its level by about 0.02 eV.", "lab_check": "We found no measured thermodynamic level or formation energy of this defect in an amorphous film, so those and their trends with composition are unchecked. r²SCAN and HSE06 make H a shallow donor in crystalline ZnO, In₂O₃ and β-Ga₂O₃, as H or muonium is observed to be, while DD-PBE0 and HISS put its (+1/−1) level 0.3 eV under β-Ga₂O₃'s conduction edge. In dense amorphous InGaZnO₄ each method makes the lowest H⁺ stabler than the lowest H⁻ up to the conduction edge, in all eight cells, and in HSE06 no neutral atom was stable at any of 58 sites, as measured carriers and muons imply. A hydroxyl beside two trapped electrons, which was searched after that check, is stabler than the cell's lowest H⁺ at the edge in one of them in DD-PBE0 and HISS, and in none in r²SCAN or HSE06. With no bar set, H⁻'s filled level there (at the 50 or so sites where it stood out from the valence band) was on average 27% shallower in HSE06 than a measured state that grows with H but may be OH's, and 3 to 6% deeper in HISS and DD-PBE0. Five of hydrogen's harmonic wavenumbers in crystalline ZnO and In₂O₃ were 5.3% from measured ones in r²SCAN (root mean square, with the stretches' anharmonicity taken out), which just misses our bar of 5%. HSE06's gap of amorphous InGaZnO₄ is 21% under measured ones, and DD-PBE0's and HISS's are 8 to 9% over.", "cell": {"atoms": "In24 Zn48 O84", "side_Å": 12.44, "film's_density_g/cm³": 6.17}, "site": "cell 7, site 103, an O that was chosen at random, apart from its cell's others", "cell's_gap_eV": {"r²SCAN": 0.93, "HSE06": 2.03, "DD-PBE0": 2.71, "HISS": 2.93, "HSE06, relaxed": 2.07}, "calculated_static_permittivity_in_the_correction": 14.1, "charges": [{"charge": "+1", "starting_structures": "59, of which 17 went to another place or bonding", "hydrogen_is": "a hydroxyl", "hydrogen": [{"nearest_O_Å": 1.016, "next_O_Å": 1.61, "between_those_O_Å": 2.62, "nearest_O's_metals": "Zn at 1.88 Å (4 O), In at 2.13 Å (5 O)", "Bader_charge_e": 0.63}], "from_the_chosen_site_Å": 3.74, "film's_change": {"furthest_move": "Zn by 1.39 Å", "move_over_0.5_Å": "6 Zn and 5 O", "bonds_broken": "2 In–O and 13 Zn–O", "bonds_made": "1 In–O and 9 Zn–O"}, "atoms_within_3.5_Å_xyz": "H 0.00 0.00 0.00; O -0.29 -0.17 0.96; O 0.31 0.07 -1.58; Zn -1.18 -1.81 0.70; O 2.44 -0.78 0.40; O -0.39 2.66 0.35; In 1.28 -0.64 2.33; Zn 1.38 2.32 0.74; O -2.08 -1.58 -1.16; In 2.43 0.15 -1.52; Zn -0.20 1.75 -2.40; In -0.07 -2.14 -2.10; O 0.09 -3.08 -0.15; In -2.83 0.44 -1.50; In -1.71 2.09 1.83; Zn 1.96 -2.71 0.20; O -3.14 1.12 0.49; O -0.39 1.23 3.20", "H's_wavenumbers_cm⁻¹": [2719, 1238, 1074], "formation_energy_eV": {"r²SCAN": -1.59, "HSE06": -1.37, "DD-PBE0": -1.08, "HISS": -1.16, "HSE06, relaxed": -1.35}, "of_which_the_images'_correction_in_r²SCAN_eV": 0.02}, {"charge": "0", "searched_without": "any start from the hydroxyl beside trapped electrons, which with one electron may be a form too, and the lowest", "starting_structures": "2, of which 1 trapped their charge elsewhere in the film and 1 gave electrons to the conduction band", "no_form": "r²SCAN found none here, and the hybrids weren't tried."}, {"charge": "−1", "searched_as": "H⁻ on metal", "starting_structures": "45, of which 13 went to another place or bonding and 13 gave electrons to the conduction band", "hydrogen_is": "H on metal", "hydrogen": [{"nearest_O_Å": 2.639, "its_metals": "Zn at 1.65 Å (3 O), In at 1.95 Å (5 O)", "Bader_charge_e": -0.45}], "from_the_chosen_site_Å": 3.23, "film's_change": {"furthest_move": "O by 2.11 Å", "move_over_0.5_Å": "6 O and 3 Zn", "bonds_broken": "2 In–O and 4 Zn–O", "bonds_made": "2 In–O and 5 Zn–O"}, "atoms_within_3.5_Å_xyz": "H 0.00 0.00 0.00; Zn -0.83 1.41 0.22; In -0.13 -1.94 -0.17; O -0.24 -1.38 -2.24; O -0.58 1.42 2.18; Zn 2.58 -0.47 0.48; O 2.42 1.20 -0.36; In -0.06 -0.38 2.79; Zn 0.33 0.31 -2.90; O 2.06 -2.12 -0.46; O -0.22 -2.29 1.96; O -2.34 -2.01 0.04; O -2.75 1.38 0.40; Zn 1.56 2.81 0.10; O -0.32 3.24 -0.21; O 2.14 -0.29 2.46; Zn -3.39 -0.44 -0.04", "H's_wavenumbers_cm⁻¹": [1578, 722, 571], "highest_filled_Kohn–Sham_level_with_over_8%_on_H,_where_near_or_over_the_valence_edge_eV": {"HISS": -2.88}, "formation_energy_eV": {"r²SCAN": 1.84, "HSE06": 1.69, "DD-PBE0": 1.38, "HISS": 1.26, "HSE06, relaxed": 1.65}, "of_which_the_images'_correction_in_r²SCAN_eV": 0.04, "a_lower_form_one_hop_away": {"hop": "H moves among the metals", "barrier_in_r²SCAN_eV": 0.3, "formation_energy_eV": {"r²SCAN": 1.29, "HSE06": 1.26, "DD-PBE0": 0.95, "HISS": 0.96, "HSE06, relaxed": 1.23}}}, {"charge": "−1", "searched_as": "a hydroxyl beside two trapped electrons", "starting_structures": "104, of which 76 gave electrons to the conduction band, 5 went to another place or bonding and 4 trapped their charge elsewhere in the film", "hydrogen_is": "a hydroxyl", "hydrogen": [{"nearest_O_Å": 0.975, "next_O_Å": 2.13, "between_those_O_Å": 3.1, "nearest_O's_metals": "Zn at 1.99 Å (4 O), Zn at 2.14 Å (5 O), In at 2.39 Å (6 O)", "Bader_charge_e": 0.56}], "trapped_electrons": {"of_the_highest_filled_level": "In with 3 O has 22% (and gains 0.75 e), In with 5 O has 6% (and gains 0.23 e)", "closest_of_those_metals": "In–In at 2.91 Å, against 3.14 in the perfect film"}, "from_the_chosen_site_Å": 2.29, "film's_change": {"furthest_move": "O by 1.35 Å", "move_over_0.5_Å": "3 O and 1 Zn", "bonds_broken": "3 In–O and 2 Zn–O", "bonds_made": "1 In–O and 3 Zn–O"}, "atoms_within_3.5_Å_xyz": "H 0.00 0.00 0.00; O 0.06 -0.65 -0.72; O -0.17 1.68 1.30; Zn -1.87 -1.08 -0.99; In -0.17 2.38 -0.84; O -2.26 -0.68 0.95; Zn 1.32 0.74 2.16; In 1.71 -2.04 0.30; Zn 1.21 -0.08 -2.44; O 2.52 -0.22 1.04; O 1.85 1.92 -1.31; Zn -1.12 -1.65 2.27; O -2.26 1.92 -0.61; O 2.53 -1.18 -1.54; O 0.02 -2.94 1.26; In -2.53 1.46 1.40; O 0.28 -0.64 3.20; Zn 3.34 0.56 -0.59", "H's_wavenumbers_cm⁻¹": [3545, 922, 792], "trapped_electrons'_Kohn–Sham_level_eV": {"r²SCAN": 0.2, "HSE06": -0.26, "DD-PBE0": -0.88, "HISS": -0.64, "HSE06, relaxed": -0.39}, "formation_energy_eV": {"r²SCAN": 1.24, "HSE06": 1.06, "DD-PBE0": 0.78, "HISS": 0.97, "HSE06, relaxed": 1.03}, "of_which_the_images'_correction_in_r²SCAN_eV": 0.08, "to_add_for_a_free_energy_eV": {"for its H, against 0.05 bar of H₂": {"100 °C": 0.44}}, "relaxed_at_+1,_in_r²SCAN_at_the_lower_cutoff": {"over_the_form_given_at_+1_eV": 1.05, "film's_furthest_atom_from_its_first_place_Å": 0.95}}], "level_(+1/−1)_from_the_conduction_edge_eV": {"r²SCAN": 1.42, "HSE06": 1.22, "DD-PBE0": 0.93, "HISS": 1.07, "HSE06, relaxed": 1.19}, "that_level_with_each_form_at_−1_eV": {"searched as H⁻ on metal": {"r²SCAN": 1.72, "HSE06": 1.53, "DD-PBE0": 1.23, "HISS": 1.21, "HSE06, relaxed": 1.5}, "searched as a hydroxyl beside two trapped electrons": {"r²SCAN": 1.42, "HSE06": 1.22, "DD-PBE0": 0.93, "HISS": 1.07, "HSE06, relaxed": 1.19}}, "that_level_with_the_lower_forms_one_hop_away_eV": {"r²SCAN": 1.42, "HSE06": 1.22, "DD-PBE0": 0.93, "HISS": 1.06, "HSE06, relaxed": 1.19}, "stable_charge_at_the_conduction_edge,_before_any_hop": {"r²SCAN": "+1", "HSE06": "+1", "DD-PBE0": "+1", "HISS": "+1", "HSE06, relaxed": "+1"}, "those_methods_agree_on_it": true, "notes": ["At charge +1, it settled outside the places or the bonding that were searched, and the values are for where it went.", "At charge +1, the film doesn't go back once the defect is undone, but in r²SCAN stays 0.26 eV over where it began.", "In the first form at −1, the film doesn't go back once the defect is undone, but in r²SCAN stays 0.45 eV over where it began.", "In the second form at −1, in r²SCAN and HSE06, the highest filled level lies over the conduction edge or within 0.3 eV of it, so in a larger cell the band may take its electrons.", "In the second form at −1, a start whose charge was trapped further off, and so doesn't count as this defect's, lay 0.3 eV lower in the search."], "note_on_the_runs": "A run of rough relaxations has up to four, with the time of all and the steps of the longest.", "run_times": ["rough r²SCAN relaxations of a search, in our DFT code, 30 runs (156 to 157 atoms): 60 to 497 s each on 8 vCPUs (AMD EPYC, Intel Xeon).", "relaxations with a learned potential, and not DFT, 2 runs (157 atoms): 6 to 10 s each on one shared H100.", "rough r²SCAN relaxations of a search, in our DFT code, 32 runs (156 to 157 atoms): 102 to 1,571 s each on 4 vCPUs (AMD EPYC, Intel Xeon).", "r²SCAN relaxation and single point, in our DFT code, 5 runs (156 to 157 atoms): 174 to 593 s each on 8 vCPUs (AMD EPYC, Intel Xeon).", "single points in HSE06, DD-PBE0, HISS, with the search for lower states, in our DFT code, 3 runs (157 atoms): 38 to 55 s each on one H100.", "HSE06 relaxation and single point, in our DFT code, 3 runs (157 atoms): 22 to 23 s each on one H100.", "r²SCAN force constants by finite differences, in our DFT code, 3 runs (157 atoms): 137 to 351 s each on 8 vCPUs (AMD EPYC, Intel Xeon).", "the molecule H₂ in each method, in our DFT code (2 atoms): 80 s on one H200.", "rough r²SCAN relaxations of a search, in our DFT code (156 atoms): 7 s on one H200.", "r²SCAN relaxation and single point, in our DFT code (156 atoms): 11 s on one H200.", "single points in HSE06, DD-PBE0, HISS, with the search for lower states, in our DFT code (156 atoms): 33 s on one H200.", "HSE06 relaxation and single point, in our DFT code (156 atoms): 19 s on one H200.", "single points in r²SCAN, HSE06, DD-PBE0, HISS, with the search for lower states, in our DFT code (156 atoms): 95 s on one H200.", "single points in HSE06, with the search for lower states, in our DFT code (156 atoms): 31 s on one H200."]}